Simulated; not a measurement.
{"material": "GaN with Zn on 4.17% of the cation sites and Sn on 4.17% of the cation sites, stress-free", "series": ["GaN with 2 Zn on cation sites and 2 X on cation sites, in a cell of 48 formula units, stress-free: the element X changes", "GaN with 2 X on cation sites and 2 Sn on cation sites, in a cell of 48 formula units, stress-free: the element X changes", "GaN with n Zn on cation sites and n Sn on cation sites, in a cell of 48 formula units, stress-free: the number n changes"], "method": "Plane-wave PAW DFT in our DFT code, with static nuclei, in a neutral periodic cell of 48 formula units, Ga44Zn2Sn2N48. Structures were searched with the learned potential PET-MAD, which also proposed the steps, and relaxed on r²SCAN+rVV10's forces at the k-point (¼, ¼, ¼). Values in r²SCAN, PBEsol and LDA are each relaxed again in that functional, on its own lattice, and HSE06's are single points on the r²SCAN+rVV10 structures. Energies, gaps and charges are taken on four k-points that include Γ, after a search for lower electronic states, which also tries spin in the main method, and in the others if the gap is narrow. A gap is between the last filled and the first empty level there, a defect's included. The smooth cutoff is centred at 570 eV, or 510 eV in HSE06. The cell's size and c/a are free, and it keeps its hexagonal shape. The cations are in one fixed quasi-random arrangement. Coordinations are Hoppe's effective ones, with their weighted bond lengths. The dopants' and vacancies' sites aren't searched again in the reversed state, so it can differ in energy. Uniform reversal is a climbing elastic band on which the columns of atoms along c are held in step. The atoms are otherwise free. A barrier is its top over the starting state. That top wasn't tested for a second unstable direction, so a lower way may lie beside it. The polarisation is half the charge that a reversal moves along c, by Berry phases. Those phases, and the images' and the reversed state's energies, are at (¼, ¼, ¼). The steepest slope is the field along c at which the band's own path would run downhill throughout. Nothing is relaxed in a field, so it only estimates the intrinsic coercive field. Real films switch by nuclei and moving walls, at lower fields. The free path holds no atoms, and its barrier depends on the cell's size. It was searched with PET-MAD, on which its way between the saddles rests. The other methods have only the saddle that is highest in the main one.", "known_errors": ["The checks against measurements give mean differences, for r²SCAN+rVV10 unless another method is named. Our marks were set beforehand. A value's is in brackets, and changes between compositions or stresses have to be within 50% of their size, with 80% going the right way.", "The polarisation, against the remanent one of AlScN, AlBN, AlYN, AlGdN, GaScN and ZnMgO films: 7% off on 15 values (mark 10%); the changes are 37% off; 6 of 6 go the right way. This met our marks.", "The steepest slope of a uniform reversal's energy against its polarisation, in stress-free cells, against alloy films' coercive fields: 4.0 times as large on 9 values (mark 50%). This missed our marks. In clamped AlScN it's 6 times. Films switch by nuclei and moving walls.", "That slope's relative changes, against those of coercive fields: the changes are 39% off; 12 of 14 go the right way. This met our marks.", "Barriers have no measured values. Other dopants weren't checked, nor the effects of vacancies.", "VASP's r²SCAN+rVV10 differs by 1% on 6 barriers (of 228 meV per formula unit on average).", "In undoped crystals, on 24 barriers (of 409 meV per formula unit on average), the differences from the RPA are 3% for r²SCAN+rVV10, 4% for r²SCAN, 8% for PBEsol, 4% for LDA and 2% for HSE06.", "The free path is searched twice, the second time harder, and the lower sound one is kept. ", "Our DFT code warns that the Berry phases' mesh is coarse, but 2×2×4 k-points changed 7 polarisations by 0.2% at most.", "Another quasi-random arrangement of the dopants changed 12 uniform barriers by 4% on average, and 19 meV per formula unit at most."], "doubts": ["Some of these results are doubtful; see the notes after them."], "starting_state": {"r²SCAN+rVV10": {"a_A": 3.193, "c_A": 5.198, "c_over_a": 1.628, "mean_u": 0.3769, "least_and_most_buckling_of_a_column_A": [0.58, 0.66], "volume_per_cation_site_A3": 22.94, "by_element": {"Ga": {"coordination": 4.0, "bond_A": 1.945, "bader_charge_e": 1.67}, "Zn": {"coordination": 4.0, "bond_A": 2.021, "bader_charge_e": 1.11}, "Sn": {"coordination": 4.0, "bond_A": 2.047, "bader_charge_e": 2.05}, "N": {"coordination": 4.0, "bond_A": 1.952, "bader_charge_e": -1.66}}}, "gap_eV": {"r²SCAN+rVV10": 1.94, "HSE06": 2.85}}, "uniform_reversal": {"by the layered hexagonal structure": {"motion": "Each buckled layer flattens, and buckles the other way.", "barrier_meV_per_formula_unit": {"r²SCAN+rVV10": 462.3, "r²SCAN": 467.5, "PBEsol": 441.9, "LDA": 459.9, "HSE06": 462.8}, "polarisation_uC_per_cm2": {"r²SCAN+rVV10": 132.7, "r²SCAN": 132.0, "PBEsol": 132.3, "LDA": 135.1}, "steepest_slope_as_a_field_there_and_back_MV_per_cm": {"r²SCAN+rVV10": [38.3, 38.2], "r²SCAN": [36.7, 36.5], "PBEsol": [36.7, 36.6], "LDA": [38.7, 38.6]}, "reversed_state's_energy_meV_per_formula_unit": {"r²SCAN+rVV10": 1.3, "r²SCAN": 1.2, "PBEsol": 1.2, "LDA": 1.3}, "r²SCAN+rVV10": {"anions'_mean_travel_against_the_cations_A": 1.28, "effective_charge_of_an_anion_over_that_travel_e": -2.97, "images": {"charge_switched_uC_per_cm2": [0.0, 6.9, 18.3, 36.8, 62.8, 95.5, 132.9, 170.1, 202.7, 228.6, 247.1, 258.5, 265.4], "energy_meV_per_formula_unit": [0.0, 24.2, 86.6, 180.3, 300.7, 414.4, 463.0, 414.8, 301.4, 181.2, 87.5, 25.1, 1.3], "largest_force_left_eV_per_A": 0.05}}, "top": {"r²SCAN+rVV10": {"a_A": 3.317, "c_A": 4.731, "c_over_a": 1.426, "mean_u": 0.5001, "least_and_most_buckling_of_a_column_A": [0.0, 0.0], "volume_per_cation_site_A3": 22.54, "by_element": {"Ga": {"coordination": 3.5, "bond_A": 1.935, "bader_charge_e": 1.7}, "Zn": {"coordination": 3.3, "bond_A": 1.992, "bader_charge_e": 1.14}, "Sn": {"coordination": 4.4, "bond_A": 2.076, "bader_charge_e": 2.16}, "N": {"coordination": 3.5, "bond_A": 1.943, "bader_charge_e": -1.7}}}, "gap_eV": {"r²SCAN+rVV10": 1.66, "HSE06": 2.49}}}}, "lowest_free_path_found": {"search": "PET-MAD relaxed 10 paths, towards 1 reversed state. The one that was kept, by its r²SCAN+rVV10 top, began as the route by the layered hexagonal structure, taken by single columns. It has 20 high summits in PET-MAD, of which r²SCAN+rVV10 refined 1.", "barrier_meV_per_formula_unit": {"r²SCAN+rVV10": 115.2, "r²SCAN": 109.0, "PBEsol": 108.1, "LDA": 115.9, "HSE06": 105.2}, "r²SCAN+rVV10": {"barrier_eV_per_cell": 5.53, "barrier_over_the_lowest_uniform_one": 0.25, "columns_at_the_top": {"under a fifth of the way": 7, "on their way": 1, "over four fifths of the way": 16}}, "top": {"r²SCAN+rVV10": {"a_A": 3.207, "c_A": 5.28, "c_over_a": 1.646, "mean_u": 0.5474, "least_and_most_buckling_of_a_column_A": [-0.69, 0.7], "volume_per_cation_site_A3": 23.51, "by_element": {"Ga": {"coordination": 3.9, "bond_A": 1.942, "bader_charge_e": 1.67}, "Zn": {"coordination": 4.0, "bond_A": 2.028, "bader_charge_e": 1.12}, "Sn": {"coordination": 4.0, "bond_A": 2.039, "bader_charge_e": 2.06}, "N": {"coordination": 3.9, "bond_A": 1.949, "bader_charge_e": -1.66}}}, "gap_eV": {"r²SCAN+rVV10": 1.96, "HSE06": 2.84}}}, "changes": {"from": "GaN, stress-free", "the barrier to uniform reversal by the layered hexagonal structure, in meV per formula unit": {"r²SCAN+rVV10": -27.9, "r²SCAN": -27.9, "PBEsol": -26.2, "LDA": -27.1, "HSE06": -26.9, "methods_agree_on_the_sign": "yes"}, "the barrier on the lowest free path found, in meV per formula unit": {"r²SCAN+rVV10": -11.0, "r²SCAN": -11.0, "PBEsol": -10.4, "LDA": -10.7, "HSE06": -11.2, "methods_agree_on_the_sign": "yes"}, "the polarisation that reverses by the layered hexagonal structure, in μC/cm²": {"r²SCAN+rVV10": -1.5, "r²SCAN": -1.5, "PBEsol": -1.4, "LDA": -1.5, "methods_agree_on_the_sign": "yes"}}, "r²SCAN+rVV10_structure_at_the_top_by_the_layered_hexagonal_structure": {"cell_A": [[9.951, 0.0, 0.0], [0.0, 11.49, 0.0], [0.0, 0.0, 9.461]], "fractional_positions": {"Ga": "0.0018 0.9998 0.9697; 0.1686 0.2479 0.9694; 0.0007 0.1669 0.2174; 0.1650 0.4157 0.2114; 0.9991 0.0004 0.4686; 0.1645 0.2478 0.4689; 0.0001 0.1667 0.7210; 0.1640 0.4149 0.7266; 0.9989 0.5003 0.9676; 0.1650 0.7529 0.9677; 0.0030 0.6660 0.2168; 0.1676 0.9180 0.2252; 0.9958 0.4998 0.4706; 0.1633 0.7526 0.4705; 0.0013 0.6659 0.7216; 0.1671 0.9187 0.7129; 0.3327 0.0006 0.9690; 0.4984 0.2482 0.9608; 0.3338 0.1660 0.2249; 0.5011 0.4110 0.2132; 0.5021 0.2475 0.4775; 0.3325 0.1644 0.7135; 0.3350 0.4992 0.9649; 0.4992 0.7537 0.9614; 0.3299 0.6680 0.2123; 0.4971 0.9213 0.2259; 0.5008 0.7540 0.4772; 0.3307 0.6690 0.7255; 0.4988 0.9201 0.7132; 0.6655 0.9995 0.9684; 0.8331 0.2480 0.9685; 0.6654 0.1662 0.2180; 0.8350 0.4132 0.2156; 0.6687 0.0000 0.4704; 0.8334 0.2488 0.4699; 0.6673 0.1651 0.7205; 0.8355 0.4150 0.7230; 0.6660 0.4975 0.9556; 0.8356 0.7526 0.9624; 0.8350 0.9206 0.2186; 0.6698 0.4973 0.4833; 0.8362 0.7517 0.4764; 0.6678 0.6681 0.7204; 0.8343 0.9193 0.7200", "Zn": "0.3325 0.0012 0.4694; 0.5002 0.4141 0.7247", "Sn": "0.3338 0.4991 0.4730; 0.6669 0.6657 0.2185", "N": "0.0005 0.0015 0.2184; 0.1668 0.2501 0.2169; 0.9990 0.1660 0.4694; 0.1561 0.4131 0.4662; 0.0006 0.0008 0.7199; 0.1659 0.2501 0.7215; 0.0002 0.1667 0.9690; 0.1682 0.4175 0.9716; 0.9987 0.5002 0.2139; 0.1661 0.7500 0.2172; 0.9997 0.6648 0.4722; 0.1613 0.9157 0.4662; 0.0004 0.4999 0.7244; 0.1652 0.7520 0.7210; 0.9994 0.6670 0.9662; 0.1654 0.9164 0.9720; 0.3323 0.0011 0.2057; 0.4996 0.2462 0.2185; 0.3325 0.1724 0.4716; 0.5099 0.4127 0.4555; 0.3320 0.9989 0.7328; 0.5007 0.2446 0.7198; 0.3331 0.1676 0.9671; 0.4988 0.4167 0.9824; 0.3327 0.5010 0.2293; 0.4914 0.7547 0.2179; 0.3330 0.6760 0.4721; 0.5051 0.9167 0.4722; 0.3277 0.5022 0.7093; 0.5013 0.7498 0.7206; 0.3331 0.6657 0.9657; 0.5009 0.9169 0.9669; 0.6669 0.9992 0.2185; 0.8338 0.2485 0.2190; 0.6684 0.1655 0.4684; 0.8337 0.4153 0.4730; 0.6678 0.9994 0.7203; 0.8333 0.2491 0.7195; 0.6667 0.1663 0.9701; 0.8332 0.4150 0.9656; 0.6693 0.4913 0.2164; 0.8424 0.7548 0.2205; 0.6673 0.6656 0.4612; 0.8339 0.9165 0.4709; 0.6714 0.5038 0.7226; 0.8334 0.7509 0.7183; 0.6672 0.6672 0.9776; 0.8337 0.9175 0.9677"}}, "notes_on_the_results": {"doubts": ["The single point of the wurtzite phase gave no value in VASP.", "The single point of the top of the route by the layered hexagonal structure gave no value in VASP.", "The single point of the free path's top gave no value in VASP."]}, "run_times": ["one route's r²SCAN+rVV10 relaxations and elastic bands in our DFT code, with starts and steps from PET-MAD (96 atoms): 708 s on 8 vCPUs (AMD EPYC 9755).", "a search for paths with PET-MAD, and its r²SCAN+rVV10 saddles in our DFT code, 2 runs (96 atoms): 2,733 to 4,526 s each on 16 vCPUs (AMD EPYC 9755, Intel Xeon 6975P-C).", "r²SCAN+rVV10 single points in our DFT code, with a search for lower electronic states and Bader charges (96 atoms): 847 s on 8 vCPUs (AMD EPYC 9755).", "the phases, bands and saddle relaxed again in r²SCAN, in our DFT code, with steps from PET-MAD (96 atoms): 953 s on 8 vCPUs (AMD EPYC 9755).", "r²SCAN single points in our DFT code, with a search for lower electronic states (96 atoms): 214 s on 8 vCPUs (AMD EPYC 9755).", "the phases, bands and saddle relaxed again in PBEsol, in our DFT code, with steps from PET-MAD (96 atoms): 439 s on 8 vCPUs (AMD EPYC 9755).", "PBEsol single points in our DFT code, with a search for lower electronic states (96 atoms): 197 s on 8 vCPUs (AMD EPYC 9755).", "the phases, bands and saddle relaxed again in LDA, in our DFT code, with steps from PET-MAD (96 atoms): 446 s on 8 vCPUs (AMD EPYC 9755).", "LDA single points in our DFT code, with a search for lower electronic states (96 atoms): 234 s on 8 vCPUs (AMD EPYC 9755).", "HSE06 single points in our DFT code, with a search for lower electronic states (96 atoms): 58 s on one H100.", "r²SCAN+rVV10 single points in our DFT code, with a search for lower electronic states and Berry phases (96 atoms): 182 s on 8 vCPUs (AMD EPYC 9755).", "r²SCAN single points in our DFT code, with a search for lower electronic states and Berry phases (96 atoms): 198 s on 8 vCPUs (AMD EPYC 9755).", "PBEsol single points in our DFT code, with a search for lower electronic states and Berry phases (96 atoms): 188 s on 8 vCPUs (AMD EPYC 9755).", "LDA single points in our DFT code, with a search for lower electronic states and Berry phases (96 atoms): 136 s on 8 vCPUs (AMD EPYC 9755)."]}